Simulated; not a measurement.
{"formula": "Y2O2S", "space_group": "Immm", "property": "relaxed structure and formation energy", "method": {"name": "r²SCAN", "program": "our DFT code", "known_error": "On oxides and halides in our tests, it missed measured formation enthalpies by 0.07 eV per atom and volumes by 1% on average. Its competing phases and elements may have used any of our builds. Put on one zero, their energies agreed within 0.13 meV per atom in nine of ten, but about one magnetic run in fifty ended in another state."}, "notes": ["A learned potential took the relaxation's first steps, and DFT finished it. No distortion of lower symmetry was looked for, except any that an order of spins or orbitals brings, so the crystal may be unstable against one.", "The hull is built from a list of measured and predicted phases of these elements, in the same method. Most of those were relaxed by a learned potential and then loosely by DFT, which in a few left the potential's cell as it was.", "In our tests the cohesive energies of 22 transition metals missed by 0.4 eV per atom on average, and a compound carries its elements' errors in proportion.", "The formation energy is relative to hcp Y (ferromagnetic in r²SCAN, unlike the real metal; the moments lower that metal by about 40 meV per Y atom), O₂ molecules and orthorhombic S₈.", "The gap in r²SCAN is typically 20 to 30% too narrow, by our tests."], "values": {"formation_energy_eV_per_atom": -3.437, "energy_above_hull_meV_per_atom": 79, "cohesive_energy_eV_per_atom": 6.81, "band_gap_eV": 3.52, "gap_is_direct": false, "least_direct_gap_eV": 3.85, "density_g_per_cm3": 4.15, "volume_Å3_per_atom": 19.35, "magnetic_order": "none", "dimensions_of_bonding": 3, "is_polar": false, "nearest_neighbours_Å": {"Y–O": 2.24, "Y–S": 2.77}, "neighbours": {"Y": "4 O (2 at 2.24 and 2 at 2.28 Å) and 2 S at 2.77 Å", "O": "4 Y (2 at 2.24 and 2 at 2.28 Å)", "S": "4 Y at 2.77 Å"}, "shortest_distances_of_other_pairs_Å": {"Y–Y": 3.5}, "lowest_mixture_of_other_formulas": [{"formula": "Y2O3", "space_group": "Ia-3", "share_of_atoms": 0.5, "formation_energy_eV_per_atom": -3.871, "structure_is_from": "the Materials Project"}, {"formula": "Y2OS2", "space_group": "P2_1/c", "share_of_atoms": 0.5, "formation_energy_eV_per_atom": -2.951, "structure_is_from": "the Materials Project"}], "energy_above_that_mixture_meV_per_atom": -26}, "measured": ["Measured on Y2O2S (P-3m1): band gap 4.8 eV.", "Measured on Y2O2S (P-3m1): band gap 4.6 eV.", "Measured on Y2O2S (hexagonal, P-3m1): density 4.9 g/cm³.", "Measured on Y2O2S (trigonal, P-3m1): density 4.86 g/cm³ (293 K).", "Measured on Y2O2S (P-3m1): density 4.86 g/cm³."], "structure": {"cell": {"a": 3.758, "b": 4.185, "c": 12.306}, "sites": [["Y", "4i", 0, 0, 0.165], ["O", "4j", 0.5, 0, 0.2703], ["S", "2b", 0, 0.5, 0.5]], "relaxed_in": "r²SCAN", "before_relaxation": {"source": "a calculated one from the Alexandria database", "space_group": "Immm", "cell": {"a": 3.778, "b": 4.23, "c": 12.359}, "sites": [["Y", "4i", 0, 0, 0.1647], ["O", "4j", 0.5, 0, 0.2707], ["S", "2b", 0, 0.5, 0.5]]}}, "repeats": [{"of": "relaxation and ground state", "report": ["VASP relaxed Y₂O₂S again in r²SCAN, from our DFT code's structure but with its own starting spins, with VASP's own PAW files and energies of the elements. Our DFT code's values are in brackets.", "It has space group Immm, with a = 3.759 Å (3.758 Å), b = 4.188 Å (4.185 Å), c = 12.300 Å (12.306 Å), and no atom shifted by more than 0.002 Å within the cell.", "Formation energy: −3.441 eV per atom (−3.437).", "Volume: 19.36 Å³ per atom (19.35).", "Gap: 3.53 eV (3.52)."], "run_times": {"this_calculation": ["The learned potential PET-OMat, finite-difference Hessian to precondition DFT's relaxation (5 atoms): 7 s on 4 vCPUs (Intel Xeon)."]}}], "notes_on_the_results": {"notes": ["Through its 4 O and 2 S, Y shares edges with 7 Y, and corners with 4 Y (Y–O/S–Y 138 to 180°).", "The crystal lies 79 meV per atom above another structure of this formula, one from the Materials Project in space group P-3m1. That structure has a formation energy of −3.516 eV per atom and 16.4 Å³ per atom, and is listed with 5 atoms in its primitive cell. On its own mesh of k-points, that structure's gap is 3.4 eV in r²SCAN.", "No moments survive from a start with parallel spins.", "The band gap is indirect, from a point near k = (0.44, 0, 0.04) to the zone-boundary point k = (0, 0, 1). The least direct gap lies at the zone-boundary point k = (0, 0, 1). Here k is in the reciprocal axes of the conventional cell."]}, "run_times": {"relaxation_and_ground_state": ["The learned potential PET-MAD, first guess at the structure, which DFT may not use (5 atoms): 14 s on 4 vCPUs (AMD EPYC).", "Our DFT code, r²SCAN single point, 2 runs (5 atoms): 7 s (120 k-points, spin-polarised) and 7 s (392 k-points) on 4 vCPUs (AMD EPYC).", "Our DFT code, r²SCAN relaxation (5 atoms, 120 k-points, 4 steps): 7 s on 4 vCPUs (AMD EPYC).", "Our DFT code, r²SCAN single point with band energies, 3 runs (5 atoms, 120 k-points): from 5 s (bands at 29 k-points) to 8 s (bands at 111 k-points) on 4 vCPUs (AMD EPYC), summing to 19 s.", "Together these used 3.6 vCPU-minutes."]}}